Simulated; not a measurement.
{"property": "hyperfine couplings of a paramagnetic defect, as ESR and ENDOR would see them", "host": "bixbyite In₂O₃", "formula": "In2O3", "defect": "N on a site of O next to Zn on a site of In", "symbol": "N_O–Zn_In", "charge": 1, "spin_S": "1/2", "lies_on": "site 2 of In's 2 kinds (6 O at a mean 2.19 Å in the crystal)", "method": "Every coupling is calculated by DFT, and not measured, in the plane-wave PAW program VASP 6.6.1 (a patched build), with the tensors as in Szász, Hornos, Marsman and Gali (Phys. Rev. B 88, 075202). Each is under its method's name: the screened hybrid HSE06; DD-PBE0, an unscreened hybrid with a share of 1/ε∞ = 0.232 of exact exchange (with ε∞ from r²SCAN in our DFT code); the meta-GGA r²SCAN; or the GGA PBEsol. With less exact exchange a trapped carrier tends to spread further. The cell has 160 sites, on r²SCAN's lattice from our DFT code, with one mean-value k-point, a cutoff of 400 eV and the PAW files In_d, N, O and Zn_GW. The starting structure and the spin came from an earlier search over sites, shapes and spins, in r²SCAN and HSE06 in our DFT code. HSE06 relaxed it at that spin, aiming at forces under 0.05 eV/Å. Each method was then made self-consistent at that one structure and spin, from HSE06's orbitals. To show the one k-point's error, which is probably smaller in the hybrids, PBEsol was also run on a 2×2×2 Monkhorst–Pack mesh. The contact term includes VASP's perturbative term for the core's polarisation at N and O, which VASP finds with a GGA's potential in every method. It leaves out the frozen core's polarisation at In and Zn. The calculation is scalar-relativistic, with no spin–orbit coupling, and so has no g shift and no orbital term. It has no vibrations either. Nuclear spins, moments and abundances are from EasySpin's table, after Stone (IAEA INDC(NDS)-0658 and 0650). For Zn the quadrupole moment is from Stone's later table (INDC(NDS)-0833).", "lab_check": "For nuclei other than transition-metal guests' own, the method passed its check against 73 measured couplings of 45 centres: HSE06's median error in a coupling's size was 7%, with 65 within 30%. DD-PBE0's was 7%, r²SCAN's 10% and PBEsol's 19%. HSE06's median error in 16 measured quadrupole couplings' sizes was 8%, and 58 of 71 centres had the point group of their source's model. Signs weren't checked, and many of the measured values were read from abstracts or from others' tables. Another 8 measured centres have no finished calculation.", "known_error": "In tests in HSE06 on a few centres, the largest coupling of the atom with the most spin changed by up to 7% in a cell twice as large (5 centres, in SiC, AlN, Si₃N₄ and HfO₂), by up to 3% with a higher cutoff and finer grids (9 centres), and by under 1% when relaxed further (10). In the first two of those tests, weaker couplings changed by up to 11% and 6%. All of those were at the Γ point. For five more centres in smaller cells of InGaZnO₄, In₂O₃ and ZnO, three of them at a mean-value point, the higher cutoff and finer grids changed none by over 4%. In narrower gaps the spin reaches further, and the errors are larger: for Se⁺ in Si, in PBEsol, 512 sites on a mesh changed the nearest Si's coupling by about 20%, and a weaker one by over a factor of two. Each PAW file was tested on a few small radicals or free ions, against all-electron X2C in PySCF in the same functional, with the coupling's operator by our own code. Each isotope below has VASP's error in a for the worst test with s-like spin, and for the worst with pure p or d spin, whose a comes from polarisation alone, where there was such a test. Those errors are percentages of the all-electron HSE06 value, and a positive one lies on the side away from zero. With p or d spin, much of r²SCAN's and PBEsol's difference from HSE06 in a is this error in the core's treatment, so b and the atoms' spins compare the functionals more fairly. The field gradients weren't tested in that way. Quadrupole couplings of B, Zn, Ga, Ge and In may be somewhat off. Searching 61 defects again, with three times the random moves, found a lower state at 7 of their 183 stable charges (4%).", "definitions": "Couplings are for H = S·A·I, with the state's whole spin S, and include the sign of the isotope's magnetic moment. The isotropic part a is the contact term. The axial part b is half of the dipolar principal value of largest size, so an axial tensor has a + 2b along its axis and a − b across it. At g = 2, 28.0 MHz splits a line by 1 mT. Vzz is the electric field gradient's principal value of largest size, and η is |Vxx − Vyy|/|Vzz|. In the methods other than HSE06, b and Vzz are from the principal values whose axes lie nearest to HSE06's. An atom's spin is the net spin, in electrons, of all the space that is nearer to it than to any other atom, so a vacancy's is shared among its neighbours. The parts by angular momentum are those within its PAW sphere, which misses much of a diffuse orbital and can take in some of a neighbour's. Places are in Å from the defect's middle. They and the axes are in the Cartesian frame of the primitive cell below. A small v is a vacancy.", "structure_in_HSE06": {"in_words": "One Zn lies 0.33 Å from a 6-fold site of In, with 5 O at 2.02 to 2.15 Å and 1 N at 2.34 Å. One N lies 0.75 Å from a 4-fold site of O, with 1 O at 1.37 Å and 2 In at 2.27 to 2.29 Å. Those two atoms are 2.34 Å apart. Of the host's other atoms, these have drawn apart: In–O from 2.23 to 3.24 Å.", "atoms_as_element_x_y_z_spin": ["Zn 0.27 0.30 -1.10 0.01", "N -0.27 -0.30 1.10 0.67", "O 0.64 0.71 0.98 0.24", "O 1.69 1.51 -1.89 0.00", "O -1.15 -0.91 -1.88 0.02", "O 1.62 -1.28 -1.58 0.00", "O -1.08 1.88 -1.58 0.00", "In 0.34 -2.23 2.13 0.00", "In -2.28 0.03 2.16 0.00", "O -1.06 -1.26 3.53 0.03", "O -1.18 1.54 3.19 0.00", "O 1.75 -0.92 3.19 0.00"]}, "spin_on_all_atoms_by_element": {"HSE06": {"In": 0.0, "N": 0.67, "O": 0.32, "Zn": 0.01}, "DD-PBE0": {"In": 0.0, "N": 0.67, "O": 0.32, "Zn": 0.01}, "r²SCAN": {"In": 0.0, "N": 0.66, "O": 0.32, "Zn": 0.02}, "PBEsol": {"In": 0.01, "N": 0.6, "O": 0.36, "Zn": 0.03}, "PBEsol on the mesh": {"In": 0.01, "N": 0.6, "O": 0.36, "Zn": 0.03}}, "isotopes": {"¹⁴N": {"I": "1", "γ/2π_MHz/T": 3.078, "Q_barn": 0.02044, "natural_abundance_percent": 99.632, "tests_on_radicals": {"with s-like spin": {"all_electron_a_in_HSE06_MHz": 127, "VASP's_error_percent": {"HSE06": 2, "r²SCAN": 13, "PBEsol": 5}}, "with pure p spin": {"all_electron_a_in_HSE06_MHz": 26.2, "VASP's_error_percent": {"HSE06": 6, "r²SCAN": 67, "PBEsol": 22}}, "VASP's_error_in_b_in_HSE06_percent": 3}}, "⁶⁷Zn": {"I": "5/2", "γ/2π_MHz/T": 2.669, "Q_barn": 0.122, "natural_abundance_percent": 4.1, "tests_on_radicals": {"with s-like spin": {"all_electron_a_in_HSE06_MHz": 577, "VASP's_error_percent": {"HSE06": -2, "r²SCAN": -1, "PBEsol": 0}}, "VASP's_error_in_b_in_HSE06_percent": 3}}, "¹⁷O": {"I": "5/2", "γ/2π_MHz/T": -5.774, "Q_barn": -0.0256, "natural_abundance_percent": 0.038, "tests_on_radicals": {"with s-like spin": {"all_electron_a_in_HSE06_MHz": -275, "VASP's_error_percent": {"HSE06": 3, "r²SCAN": 15, "PBEsol": 6}}, "with pure p spin": {"all_electron_a_in_HSE06_MHz": -58.8, "VASP's_error_percent": {"HSE06": 5, "r²SCAN": 69, "PBEsol": 19}}, "VASP's_error_in_b_in_HSE06_percent": 2}}, "¹¹⁵In": {"I": "9/2", "γ/2π_MHz/T": 9.386, "Q_barn": 0.77, "natural_abundance_percent": 95.71, "tests_on_radicals": {"with s-like spin": {"all_electron_a_in_HSE06_MHz": 3007, "VASP's_error_percent": {"HSE06": -3, "r²SCAN": 0, "PBEsol": 1}}, "with pure p spin": {"all_electron_a_in_HSE06_MHz": -489, "VASP's_error_percent": {"HSE06": -3, "r²SCAN": 2, "PBEsol": -2}}, "VASP's_error_in_b_in_HSE06_percent": 0}}}, "about_the_shells": "No symmetry was imposed on the runs. The approximate point group has those of the crystal's operations that keep the nearby atoms within 0.07 Å (0.2 Å in a flexible network, if its bonds match), and the main spins and their couplings within 15%, in HSE06 or on a mesh if one was run. Spins and tensors are averaged over it, since the supercell and its k-point often have less symmetry than the defect. Where they split like nuclei by more than that, the group found is too low. A shell is the nuclei of one element that lie about as far from the defect's middle and whose principal values match within about 5% of the largest, by symmetry or by chance. Its values are their mean, and its place, neighbours and axis are those of one of them. Only the defect's own atoms, those with the most spin and the most strongly coupled are given, and none that lies nearly as close to the defect's image in the next cell. The values are for one frozen structure, whose spin can be gathered on fewer atoms than ESR finds. A real centre that hops or tunnels between like distortions shows their average, and one on another of the host's sites may differ.", "approximate_point_group": "C1", "shells": [{"nucleus": "¹⁴N", "count": 1, "role": "the defect's own and the one with the most spin in HSE06", "place_Å": "-0.27 -0.30 1.10", "neighbours": "1 O at 1.37 Å and 2 In at 2.27 to 2.29 Å", "spin_on_each_atom": {"HSE06": 0.669, "DD-PBE0": 0.665, "r²SCAN": 0.657, "PBEsol": 0.598, "PBEsol on the mesh": 0.599}, "spin_in_its_sphere_in_HSE06": {"s": 0.019, "p": 0.45}, "isotropic_a_MHz": {"HSE06": 30.7, "DD-PBE0": 29.6, "r²SCAN": 51.5, "PBEsol": 20.3, "PBEsol on the mesh": 20.3}, "core's_part_of_a_in_HSE06_MHz": -35.1, "axial_b_MHz": {"HSE06": 34.5, "DD-PBE0": 34.3, "r²SCAN": 34.7, "PBEsol": 30.2, "PBEsol on the mesh": 30.2}, "principal_values_in_HSE06_MHz": [99.6, -5.72, -1.89], "axis_of_b_in_HSE06": "0.06 0.06 1.00", "quadrupole_coupling_eQVzz/h_MHz": {"HSE06": -5.77, "DD-PBE0": -5.75, "r²SCAN": -5.69, "PBEsol": -5.12, "PBEsol on the mesh": -5.11}, "η_in_HSE06": 0.62}, {"nucleus": "⁶⁷Zn", "count": 1, "role": "the defect's own", "place_Å": "0.27 0.30 -1.10", "from_the_nearest_atom_with_the_most_spin_Å": 2.34, "neighbours": "5 O at 2.02 to 2.15 Å", "spin_on_each_atom": {"HSE06": 0.012, "DD-PBE0": 0.013, "r²SCAN": 0.017, "PBEsol": 0.025, "PBEsol on the mesh": 0.025}, "spin_in_its_sphere_in_HSE06": {"s": -0.006, "p": -0.005, "d": 0.018}, "isotropic_a_MHz": {"HSE06": -23.8, "DD-PBE0": -23.4, "r²SCAN": -23.3, "PBEsol": -14.1, "PBEsol on the mesh": -14.1}, "axial_b_MHz": {"HSE06": -1.91, "DD-PBE0": -1.96, "r²SCAN": -2.39, "PBEsol": -2.95, "PBEsol on the mesh": -2.95}, "principal_values_in_HSE06_MHz": [-27.6, -23.3, -20.4], "axis_of_b_in_HSE06": "0.75 -0.67 -0.01", "quadrupole_coupling_eQVzz/h_MHz": {"HSE06": 19.6, "DD-PBE0": 19.7, "r²SCAN": 20.2, "PBEsol": 21.0, "PBEsol on the mesh": 21.0}, "η_in_HSE06": 0.55}, {"nucleus": "¹⁷O", "count": 1, "place_Å": "0.64 0.71 0.98", "from_the_nearest_atom_with_the_most_spin_Å": 1.37, "neighbours": "1 N at 1.37 Å, 1 Zn at 2.15 Å and 1 In at 2.49 Å", "spin_on_each_atom": {"HSE06": 0.243, "DD-PBE0": 0.244, "r²SCAN": 0.24, "PBEsol": 0.252, "PBEsol on the mesh": 0.252}, "spin_in_its_sphere_in_HSE06": {"s": 0.005, "p": 0.201}, "isotropic_a_MHz": {"HSE06": -29.4, "DD-PBE0": -28.1, "r²SCAN": -44.2, "PBEsol": -15.4, "PBEsol on the mesh": -15.2}, "core's_part_of_a_in_HSE06_MHz": 36.4, "axial_b_MHz": {"HSE06": -44.3, "DD-PBE0": -44.3, "r²SCAN": -42.8, "PBEsol": -43.2, "PBEsol on the mesh": -43.2}, "principal_values_in_HSE06_MHz": [-118, 16.8, 13.0], "axis_of_b_in_HSE06": "0.08 0.07 0.99", "quadrupole_coupling_eQVzz/h_MHz": {"HSE06": -11.0, "DD-PBE0": -10.9, "r²SCAN": -10.9, "PBEsol": -10.1, "PBEsol on the mesh": -10.1}, "η_in_HSE06": 0.76}, {"nucleus": "¹¹⁵In", "count": 1, "place_Å": "0.34 -2.23 2.13", "from_the_nearest_atom_with_the_most_spin_Å": 2.27, "neighbours": "5 O at 2.16 to 2.20 Å and 1 N at 2.27 Å", "spin_on_each_atom": {"HSE06": -0.001, "DD-PBE0": -0.001, "r²SCAN": -0.002, "PBEsol": 0.0, "PBEsol on the mesh": 0.0}, "spin_in_its_sphere_in_HSE06": {"s": -0.004, "p": -0.001, "d": 0.003}, "isotropic_a_MHz": {"HSE06": -109, "DD-PBE0": -107, "r²SCAN": -129, "PBEsol": -108, "PBEsol on the mesh": -107}, "axial_b_MHz": {"HSE06": 3.81, "DD-PBE0": 3.84, "r²SCAN": 3.42, "PBEsol": 4.12, "PBEsol on the mesh": 4.19}, "principal_values_in_HSE06_MHz": [-115, -112, -102], "axis_of_b_in_HSE06": "-0.20 0.98 0.07", "quadrupole_coupling_eQVzz/h_MHz": {"HSE06": 127, "DD-PBE0": 127, "r²SCAN": 119, "PBEsol": 123, "PBEsol on the mesh": 122}, "η_in_HSE06": 0.59}, {"nucleus": "¹¹⁵In", "count": 1, "place_Å": "-2.28 0.03 2.16", "from_the_nearest_atom_with_the_most_spin_Å": 2.29, "neighbours": "5 O at 2.12 to 2.24 Å and 1 N at 2.29 Å", "spin_on_each_atom": {"HSE06": -0.002, "DD-PBE0": -0.002, "r²SCAN": -0.003, "PBEsol": 0.0, "PBEsol on the mesh": 0.0}, "spin_in_its_sphere_in_HSE06": {"s": -0.004, "p": -0.002, "d": 0.002}, "isotropic_a_MHz": {"HSE06": -105, "DD-PBE0": -103, "r²SCAN": -120, "PBEsol": -96.3, "PBEsol on the mesh": -94.6}, "axial_b_MHz": {"HSE06": 3.09, "DD-PBE0": 3.13, "r²SCAN": 2.65, "PBEsol": 3.43, "PBEsol on the mesh": 3.38}, "principal_values_in_HSE06_MHz": [-110, -107, -99.1], "axis_of_b_in_HSE06": "1.00 -0.06 0.00", "quadrupole_coupling_eQVzz/h_MHz": {"HSE06": -111, "DD-PBE0": -111, "r²SCAN": -105, "PBEsol": -107, "PBEsol on the mesh": -107}, "η_in_HSE06": 0.98}, {"nucleus": "¹⁷O", "count": 1, "place_Å": "-1.06 -1.26 3.53", "from_the_nearest_atom_with_the_most_spin_Å": 2.73, "neighbours": "4 In at 2.14 to 2.24 Å", "spin_on_each_atom": {"HSE06": 0.034, "DD-PBE0": 0.034, "r²SCAN": 0.036, "PBEsol": 0.041, "PBEsol on the mesh": 0.042}, "spin_in_its_sphere_in_HSE06": {"s": 0.002, "p": 0.028}, "isotropic_a_MHz": {"HSE06": -16.1, "DD-PBE0": -16.0, "r²SCAN": -16.9, "PBEsol": -15.3, "PBEsol on the mesh": -15.6}, "core's_part_of_a_in_HSE06_MHz": 4.55, "axial_b_MHz": {"HSE06": -6.0, "DD-PBE0": -6.01, "r²SCAN": -6.5, "PBEsol": -6.83, "PBEsol on the mesh": -6.89}, "principal_values_in_HSE06_MHz": [-28.2, -10.4, -9.86], "axis_of_b_in_HSE06": "-0.24 -0.32 0.92", "quadrupole_coupling_eQVzz/h_MHz": {"HSE06": 1.71, "DD-PBE0": 1.71, "r²SCAN": 1.66, "PBEsol": 1.69, "PBEsol on the mesh": 1.71}, "η_in_HSE06": 0.22}, {"nucleus": "¹⁷O", "count": 1, "place_Å": "-1.15 -0.91 -1.88", "from_the_nearest_atom_with_the_most_spin_Å": 3.16, "neighbours": "1 Zn at 2.02 Å and 3 In at 2.13 to 2.24 Å", "spin_on_each_atom": {"HSE06": 0.02, "DD-PBE0": 0.021, "r²SCAN": 0.024, "PBEsol": 0.027, "PBEsol on the mesh": 0.026}, "spin_in_its_sphere_in_HSE06": {"s": 0.001, "p": 0.017}, "isotropic_a_MHz": {"HSE06": -9.56, "DD-PBE0": -9.59, "r²SCAN": -11.0, "PBEsol": -11.3, "PBEsol on the mesh": -11.1}, "core's_part_of_a_in_HSE06_MHz": 2.79, "axial_b_MHz": {"HSE06": -3.63, "DD-PBE0": -3.66, "r²SCAN": -4.12, "PBEsol": -4.24, "PBEsol on the mesh": -4.19}, "principal_values_in_HSE06_MHz": [-16.8, -6.01, -5.85], "axis_of_b_in_HSE06": "0.32 0.21 0.92", "quadrupole_coupling_eQVzz/h_MHz": {"HSE06": -2.12, "DD-PBE0": -2.11, "r²SCAN": -1.97, "PBEsol": -1.9, "PBEsol on the mesh": -1.87}, "η_in_HSE06": 0.53}, {"nucleus": "¹¹⁵In", "count": 1, "place_Å": "2.86 0.55 2.20", "from_the_nearest_atom_with_the_most_spin_Å": 3.44, "neighbours": "5 O at 2.09 to 2.19 Å", "spin_on_each_atom": {"HSE06": 0.001, "DD-PBE0": 0.001, "r²SCAN": 0.001, "PBEsol": 0.002, "PBEsol on the mesh": 0.002}, "spin_in_its_sphere_in_HSE06": {"d": 0.001}, "isotropic_a_MHz": {"HSE06": -9.49, "DD-PBE0": -9.24, "r²SCAN": -8.36, "PBEsol": -2.98, "PBEsol on the mesh": -2.54}, "axial_b_MHz": {"HSE06": 1.53, "DD-PBE0": 1.57, "r²SCAN": 1.51, "PBEsol": 1.9, "PBEsol on the mesh": 1.9}, "principal_values_in_HSE06_MHz": [-11.4, -10.6, -6.42], "axis_of_b_in_HSE06": "0.87 -0.07 0.49", "quadrupole_coupling_eQVzz/h_MHz": {"HSE06": 299, "DD-PBE0": 299, "r²SCAN": 284, "PBEsol": 284, "PBEsol on the mesh": 284}, "η_in_HSE06": 0.27}], "agreement_between_methods": {"about": "Each is against HSE06. The overlap is 1 − Σ|s − s′|/Σ(|s| + |s′|) over all atoms, and is 1 where their spins are the same. The counts and the mean are over the shells above that have a principal value of 5 MHz or more in HSE06, and the mean is of the changes' sizes, in the principal value whose axis lies nearest to that of HSE06's largest. DD-PBE0 has nearly HSE06's share of exact exchange in this host, so their agreement is little test.", "DD-PBE0": {"overlap_of_the_atoms'_spins": 1.0, "shells_with_the_same_sign_of_a": "8 of 8", "same_strongest_shell": true, "mean_change_in_the_largest_principal_value_percent": 1}, "r²SCAN": {"overlap_of_the_atoms'_spins": 0.98, "shells_with_the_same_sign_of_a": "8 of 8", "same_strongest_shell": false, "mean_change_in_the_largest_principal_value_percent": 12}, "PBEsol": {"overlap_of_the_atoms'_spins": 0.93, "shells_with_the_same_sign_of_a": "8 of 8", "same_strongest_shell": false, "mean_change_in_the_largest_principal_value_percent": 18}}, "host_crystal": {"space_group": "Ia-3", "primitive_cell_Å": ["5.0785 5.0785 5.0785", "5.0785 -5.0785 -5.0785", "-5.0785 5.0785 -5.0785"], "supercell_matrix": [[-1, 1, 0], [-1, -1, -2], [-1, -2, -1]], "nearest_image_Å": 14.4}, "run_times": ["a rough start in PBEsol or PBEsol+U, an HSE06 relaxation, and the couplings in HSE06 and then in the three other methods, and in PBEsol on a mesh, in VASP (160 atoms): 14,225 s on 32 vCPUs (Intel Xeon)."]}